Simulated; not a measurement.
{"formula": "Cs2NaCuCl6", "space_group": "Fm-3m", "property": "relaxed structure and formation energy", "method": {"name": "r²SCAN+rVV10", "program": "dft"}, "notes": ["A learned potential took the relaxation's first steps, and DFT finished it. No distortion of lower symmetry was looked for, except any that an order of spins or orbitals brings, so the crystal may be unstable against one.", "The hull is built from a list of measured and predicted phases of these elements, in the same method. Most of those were relaxed by a learned potential and then loosely by DFT, which in a few left the potential's cell as it was.", "In our tests the cohesive energies of 22 transition metals missed by 0.4 eV per atom on average, and a compound carries its elements' errors in proportion.", "The formation energy is relative to bcc Cs, bcc Na, fcc Cu and Cl₂ molecules.", "Our list of phases has no other structure of this formula, so none was compared.", "Its gap is called direct or indirect in the zone of the magnetic cell, which is twice as large as the crystal's primitive cell and folds its bands.", "Without a U, the gap in r²SCAN+rVV10 of a compound with moments on an open d shell can be several times too narrow.", "r²SCAN+rVV10 can choose the wrong magnetic order, or give one to a crystal that really has none."], "structure": {"cell": {"a": 10.193}, "sites": [["Cs", "8c", 0.25, 0.25, 0.25], ["Na", "4a", 0, 0, 0], ["Cu", "4b", 0.5, 0.5, 0.5], ["Cl", "24e", 0.2689, 0, 0]], "relaxed_in": "r²SCAN+rVV10", "before_relaxation": {"source": "a calculated one from the Alexandria database", "space_group": "Fm-3m", "cell": {"a": 10.454}, "sites": [["Cs", "8c", 0.25, 0.25, 0.25], ["Na", "4a", 0, 0, 0], ["Cu", "4b", 0.5, 0.5, 0.5], ["Cl", "24e", 0.271, 0, 0]]}}, "values": {"formation_energy_eV_per_atom": -1.661, "energy_above_hull_meV_per_atom": 12, "cohesive_energy_eV_per_atom": 3.13, "band_gap_eV": 0.54, "gap_is_direct": false, "least_direct_gap_eV": 0.66, "density_g_per_cm3": 3.54, "volume_Å3_per_atom": 26.47, "magnetic_order": "antiferromagnetic", "kind_of_order_is_decided_in_this_method": true, "net_moment_μB_per_formula_unit": 0.0, "dimensions_of_bonding": 3, "is_polar": false, "nearest_neighbours_Å": {"Cu–Cl": 2.36, "Na–Cl": 2.74, "Cs–Cl": 3.61}, "neighbours": {"Cs": "12 Cl at 3.61 Å [CsCl₁₂ cuboctahedron]", "Na": "6 Cl at 2.74 Å [NaCl₆ octahedron]", "Cu": "6 Cl at 2.36 Å [CuCl₆ octahedron]", "Cl": "1 Cu at 2.36 Å, 1 Na at 2.74 Å and 4 Cs at 3.61 Å"}, "lowest_mixture_of_other_formulas": [{"formula": "Cs2CuCl4", "space_group": "Cmce", "share_of_atoms": 0.467, "formation_energy_eV_per_atom": -1.732, "structure_is_by_analogy": true}, {"formula": "Cs2CuCl7", "space_group": "I4/mmm", "share_of_atoms": 0.333, "formation_energy_eV_per_atom": -1.306, "structure_is_by_analogy": true}, {"formula": "NaCl", "space_group": "Fm-3m", "share_of_atoms": 0.2, "formation_energy_eV_per_atom": -2.147, "structure_is_from": "the Materials Project"}], "energy_above_that_mixture_meV_per_atom": 12}, "notes_on_the_results": {"notes": ["Through its 6 Cl, Na shares corners with 6 Cu. Through its 6 Cl, Cu shares corners with 6 Na. That count leaves out Cs.", "The Cs₂CuCl₄ in the mixture lies 13 meV per atom below a measured form, which is in space group Pnma (COD 4124510)."], "on_the_method": {"known_error": "On compounds with a large volume per atom in our tests, it missed measured formation enthalpies by 0.06 eV per atom and volumes by 1.7% on average. Its competing phases and elements may have used any of our builds. Put on one zero, their energies agreed within 0.13 meV per atom in nine of ten, but about one magnetic run in fifty ended in another state."}}, "run_times": {"relaxation_and_ground_state": ["The learned potential PET-MAD, first guess at the structure, which DFT may not use (10 atoms): 15 s on 4 vCPUs (AMD EPYC).", "r²SCAN+rVV10 single point, 7 runs: from 3 s (10 atoms, 4×4×4 k-mesh, light settings) to 19 s (10 atoms, 5×5×5 k-mesh, spin-polarised) on 4 vCPUs, summing to 84 s.", "r²SCAN+rVV10 single point, 2 runs (20 atoms, spin-polarised): 9 s (32 k-points, light settings) and 18 s (108 k-points) on 16 vCPUs.", "r²SCAN+rVV10 relaxation (10 atoms, 4×4×4 k-mesh, spin-polarised, 4 steps): 7 s on 16 vCPUs (Intel Xeon).", "r²SCAN+rVV10 single point with band energies, 2 runs (20 atoms, 108 k-points, spin-polarised): 14 s (bands at 19 k-points) and 19 s (bands at 49 k-points) on 16 vCPUs (AMD EPYC).", "Together these used 24 vCPU-minutes."]}}